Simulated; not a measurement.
{"material": "amorphous SiO₂/largely crystalline HfO₂ with an oxide layer of Hg, at 10.9×10¹⁴ cations/cm²", "family": "thinner and thicker dipole layers between amorphous silica and largely crystalline hafnia", "design": {"dopant": "Hg", "codopant": null, "share": 50, "cations": 12}, "added_cations_1e14_per_cm2": {"Hg": 10.88}, "method": "Learned potentials made this structure. NEP89 quenched the two films, and PET-MAD relaxed them, and then, with every mass set to 25 u, melted the middle of the stack at 5000 K, held it at 3200 K for 4.5 ps, cooled it to 1400 K in 9 ps and then to 100 K, and relaxed it. r²SCAN at 500 eV (PAW, Γ point, dipole correction) then relaxed it for up to 12 steps, towards 0.12 eV/Å. Atoms tagged 0 stayed where the potentials put them, and those tagged 2 moved as one body. The undoped stacks' and crystalline oxides' values were calculated beforehand in the DFT code, with the same PAW files. A threshold shift is the vacuum step of a blank, which is the same stack with a layer of HfO₂, less this stack's. The blank's layer has as many cations as this one. What HSE06 adds to the blank is taken from a blank with eight. No cell was tested for whether bonds still join the silica to the hafnia.", "check_against_measurements": "At this dose the method failed its check. With La, Al and Y, mean shifts from the blank were 0.37 V off, where predicting no shift gives 0.29, though the three came out in the measured order. From the stack with no layer, which wasn't the check's zero, they were 0.20 V off. The measured values were interpolated or scaled from other doses, and the other elements and quantities are unchecked at this one. No measured shift was compared for Hg.", "limits": "There is no silicon channel, gate metal or fixed charge, and the layer was put at the interface by hand. The potentials have no explicit long-range electrostatics. PET-MAD's energies favour large dipoles more than r²SCAN's do, so it probably exaggerates differences between layers. The slab's free faces can set its gap. The melt's height is fixed by an assumed volume for each oxide, which the added thickness mostly repeats.", "note": "This is one small glass. Its step scatters from glass to glass by 0.6 to 1.2 V, depending on the layer, so only the mean of many is a prediction. A state's shares are as the DFT code divides it among the atoms, and another division would give other shares.", "zero_of_the_shifts": "The blank only adds HfO₂ to HfO₂, which should shift nothing, yet its vacuum step lies 0.41 ± 0.05 V from that of the stack with no layer, for an unknown cause. So the zero of these shifts is unsure by about that much, and those from the blank were mostly more negative than the measured ones.", "left_out_of_the_mean_because": "the gap was under 0.2 eV", "r2SCAN": {"vacuum_step_hafnia_less_silica_eV": -0.712, "slab_gap_eV": 0.048, "highest_filled_state_shares": {"O": 0.92, "Si": 0.0, "Hf": 0.04, "Hg": 0.04}, "lowest_empty_state_shares": {"O": 0.72, "Si": 0.02, "Hf": 0.01, "Hg": 0.25}, "threshold_shift_V": -0.813, "largest_force_left_eV_per_angstrom": 0.073, "dopants": {"Hg": {"effective_coordination_number": 2.71, "oxygen_bond_angstrom": 2.166, "share_of_its_oxygens_on_Si": 0.56, "share_of_its_oxygens_on_Hf": 0.36}}, "Si_O_Si_bridges": 40, "oxygens_on_one_Si": 16, "O_O_bonds": 0}, "structure_from_the_learned_potentials": {"cell_angstrom": [10.5, 10.5, 30.0], "elements": "O O Si Si O O O O O Si O O O Si Si Si O O Si O Si O O Si O Si O Si O O O O O O O Si Si O Si O Si Si Si O O O Si Si O Si O O O O Si O O Si O O O O O O Si O O O O O Si O Hf O O O O Hf Hf Hf O O O O O Hf O Hf O Hf O O O O Hf Hf O O Hf O O O Hf Hf Hf O O O O Hf O O Hf O O Hf Hf O O O O O O O O Hf O Hf O O O O Hf O O O Hf Hf O Hf O O Hf O Hg O Hg O O O O O Hg Hg Hg Hg O O Hg O Hg O Hg Hg Hg O O Hg", "tags": "010111000101001111101011001110110110000000100001010000011011101101010011221212221111212121112222121211121222112221121122122111121112122122211212111111111111111111111111", "positions_angstrom": [[4.548, 9.423, 6.076], [9.862, 3.462, 9.142], [1.286, 8.733, 8.685], [0.273, 2.191, 9.623], [8.966, 7.05, 12.542], [2.999, 4.677, 15.12], [8.358, 1.677, 8.247], [8.595, 7.397, 7.54], [8.01, 4.345, 7.352], [4.644, 5.51, 9.858], [7.079, 8.586, 5.587], [3.839, 2.025, 10.781], [4.397, 6.359, 8.463], [4.321, 5.8, 6.967], [3.468, 3.293, 14.394], [2.579, 6.211, 14.679], [9.085, 8.882, 9.763], [7.539, 2.576, 14.616], [9.786, 5.997, 11.608], [0.946, 1.65, 8.229], [9.373, 7.422, 9.024], [2.76, 8.645, 7.998], [5.944, 1.426, 9.478], [9.323, 5.977, 17.462], [8.089, 6.135, 5.36], [7.242, 4.876, 6.007], [9.85, 1.013, 10.257], [4.63, 2.415, 9.44], [5.058, 3.383, 14.022], [6.336, 0.711, 5.105], [9.91, 9.8, 12.164], [3.25, 5.329, 10.693], [6.229, 2.314, 7.144], [2.719, 3.293, 12.926], [3.112, 6.444, 13.129], [0.662, 1.818, 6.618], [0.393, 9.435, 6.011], [3.767, 2.085, 8.078], [6.037, 2.273, 5.546], [2.039, 2.406, 6.042], [8.977, 3.139, 7.816], [6.831, 1.205, 8.145], [2.541, 2.219, 11.742], [0.237, 0.528, 5.712], [6.647, 10.227, 7.524], [4.456, 2.57, 5.406], [3.451, 2.866, 6.661], [10.041, 9.935, 10.571], [1.895, 8.942, 5.569], [2.514, 6.47, 11.608], [9.952, 2.892, 6.533], [6.951, 3.549, 5.035], [3.434, 4.455, 6.943], [9.718, 8.455, 5.417], [8.378, 7.651, 5.952], [5.066, 3.97, 9.45], [0.9, 6.339, 11.561], [3.227, 8.516, 6.424], [1.336, 2.652, 10.733], [3.06, 7.834, 10.913], [10.455, 7.16, 17.474], [3.613, 6.975, 6.096], [3.545, 7.044, 15.741], [5.824, 6.246, 10.657], [6.135, 9.835, 6.026], [9.097, 6.228, 10.092], [0.512, 7.299, 8.862], [9.555, 4.532, 12.255], [0.296, 9.447, 7.624], [5.799, 5.492, 6.401], [6.418, 3.726, 14.858], [1.088, 9.613, 10.033], [1.468, 0.182, 23.436], [5.303, 8.936, 22.956], [3.638, 8.96, 19.254], [0.1, 0.186, 24.908], [1.192, 7.183, 21.316], [9.305, 1.932, 24.536], [1.467, 7.182, 23.434], [9.305, 8.93, 24.538], [3.718, 1.77, 18.873], [10.172, 9.396, 15.527], [3.912, 0.289, 20.959], [6.968, 5.171, 14.316], [5.348, 7.185, 24.914], [7.821, 0.258, 19.514], [8.16, 0.182, 24.964], [10.266, 8.872, 20.89], [2.58, 1.932, 23.152], [10.474, 5.37, 20.784], [7.931, 6.849, 17.566], [6.496, 3.63, 21.326], [0.1, 7.185, 24.909], [8.159, 3.682, 24.963], [4.052, 8.93, 24.539], [6.716, 7.182, 23.44], [1.451, 5.508, 19.354], [0.052, 5.438, 22.951], [7.638, 7.304, 19.511], [7.828, 1.932, 23.152], [1.13, 1.793, 19.344], [9.189, 0.174, 21.024], [5.094, 5.494, 20.809], [1.467, 3.682, 23.435], [5.062, 9.022, 20.8], [8.159, 7.181, 24.965], [5.348, 0.184, 24.913], [7.829, 5.433, 23.151], [1.019, 6.46, 14.746], [5.064, 1.978, 20.756], [7.83, 8.931, 23.152], [5.348, 3.684, 24.915], [4.052, 5.431, 24.541], [9.009, 8.934, 19.232], [1.12, 3.674, 21.356], [4.053, 1.931, 24.541], [2.53, 7.249, 19.674], [3.88, 7.197, 21.158], [0.053, 8.936, 22.952], [5.302, 5.437, 22.957], [4.075, 6.052, 18.955], [0.1, 3.683, 24.907], [2.907, 3.683, 24.963], [4.066, 3.753, 20.74], [6.467, 9.002, 19.314], [10.353, 1.987, 20.839], [6.41, 7.257, 21.274], [6.717, 0.181, 23.441], [6.455, 0.204, 21.261], [9.169, 7.072, 20.897], [2.269, 0.824, 12.524], [2.908, 0.182, 24.963], [2.345, 0.15, 19.521], [0.052, 1.937, 22.95], [2.581, 8.932, 23.148], [1.211, 0.099, 21.285], [9.304, 5.432, 24.537], [6.716, 3.682, 23.44], [5.301, 1.937, 22.957], [10.288, 9.163, 17.463], [5.64, 10.414, 15.799], [2.907, 7.182, 24.962], [7.771, 3.672, 19.708], [2.58, 5.432, 23.15], [9.774, 8.031, 14.109], [6.075, 3.759, 16.462], [4.659, 1.116, 17.129], [8.627, 0.06, 17.54], [9.15, 3.784, 21.131], [10.459, 2.33, 14.742], [8.935, 2.034, 19.331], [9.249, 5.173, 18.978], [2.873, 9.564, 11.833], [4.889, 5.155, 17.309], [9.67, 4.669, 14.346], [6.454, 5.725, 12.467], [9.436, 4.792, 16.404], [6.628, 5.41, 19.47], [8.115, 1.331, 16.07], [3.199, 2.074, 15.392], [1.133, 1.315, 16.114], [6.463, 1.974, 19.281], [10.175, 0.926, 13.353], [2.431, 3.638, 19.078], [4.58, 8.74, 15.746], [1.091, 8.832, 19.356], [1.526, 10.341, 17.514], [5.952, 9.558, 12.772]]}, "structure_after_r2SCAN": {"cell_angstrom": [10.5, 10.5, 30.0], "elements": "O O Si Si O O O O O Si O O O Si Si Si O O Si O Si O O Si O Si O Si O O O O O O O Si Si O Si O Si Si Si O O O Si Si O Si O O O O Si O O Si O O O O O O Si O O O O O Si O Hf O O O O Hf Hf Hf O O O O O Hf O Hf O Hf O O O O Hf Hf O O Hf O O O Hf Hf Hf O O O O Hf O O Hf O O Hf Hf O O O O O O O O Hf O Hf O O O O Hf O O O Hf Hf O Hf O O Hf O Hg O Hg O O O O O Hg Hg Hg Hg O O Hg O Hg O Hg Hg Hg O O Hg", "tags": "010111000101001111101011001110110110000000100001010000011011101101010011221212221111212121112222121211121222112221121122122111121112122122211212111111111111111111111111", "positions_angstrom": [[4.548, 9.423, 6.076], [9.855, 3.456, 9.152], [1.286, 8.733, 8.685], [0.251, 2.168, 9.61], [8.81, 6.799, 12.51], [2.834, 4.687, 15.097], [8.358, 1.677, 8.247], [8.595, 7.397, 7.54], [8.01, 4.345, 7.352], [4.579, 5.491, 9.842], [7.079, 8.586, 5.587], [3.826, 2.019, 10.789], [4.397, 6.359, 8.463], [4.321, 5.8, 6.967], [3.327, 3.306, 14.365], [2.194, 6.089, 14.568], [9.073, 8.846, 9.763], [7.258, 2.132, 14.337], [9.728, 5.907, 11.484], [0.946, 1.65, 8.229], [9.372, 7.411, 8.99], [2.76, 8.645, 7.998], [5.945, 1.435, 9.479], [9.149, 5.794, 17.224], [8.089, 6.135, 5.36], [7.242, 4.876, 6.007], [9.817, 0.992, 10.243], [4.622, 2.404, 9.442], [4.916, 3.445, 13.984], [6.336, 0.711, 5.105], [9.889, 9.76, 12.134], [3.156, 5.315, 10.635], [6.229, 2.314, 7.144], [2.616, 3.308, 12.889], [2.865, 6.387, 13.101], [0.662, 1.818, 6.618], [0.393, 9.435, 6.011], [3.767, 2.085, 8.078], [6.037, 2.273, 5.546], [2.039, 2.406, 6.042], [8.977, 3.139, 7.816], [6.831, 1.205, 8.145], [2.518, 2.193, 11.73], [0.237, 0.528, 5.712], [6.647, 10.227, 7.524], [4.456, 2.57, 5.406], [3.451, 2.866, 6.661], [10.024, 9.918, 10.54], [1.895, 8.942, 5.569], [2.408, 6.447, 11.539], [9.952, 2.892, 6.533], [6.951, 3.549, 5.035], [3.434, 4.455, 6.943], [9.718, 8.455, 5.417], [8.378, 7.651, 5.952], [5.041, 3.965, 9.469], [0.793, 6.348, 11.452], [3.227, 8.516, 6.424], [1.308, 2.599, 10.73], [3.0, 7.819, 10.918], [10.257, 6.98, 17.116], [3.613, 6.975, 6.096], [2.626, 7.236, 15.634], [5.715, 6.243, 10.698], [6.135, 9.835, 6.026], [9.036, 6.182, 10.009], [0.512, 7.299, 8.862], [9.576, 4.396, 12.095], [0.296, 9.447, 7.624], [5.799, 5.492, 6.401], [6.37, 3.429, 14.712], [1.077, 9.615, 10.029], [1.311, -0.022, 23.18], [5.146, 8.732, 22.701], [3.502, 8.765, 18.982], [-0.057, -0.018, 24.653], [1.057, 6.991, 21.036], [9.148, 1.728, 24.28], [1.311, 6.978, 23.179], [9.148, 8.726, 24.283], [3.589, 1.56, 18.634], [10.054, 9.355, 15.291], [3.759, 0.084, 20.712], [7.166, 4.756, 14.108], [5.191, 6.981, 24.659], [7.664, 0.043, 19.32], [8.003, -0.022, 24.708], [10.142, 8.655, 20.641], [2.423, 1.728, 22.896], [10.353, 5.162, 20.534], [7.736, 6.606, 17.308], [6.35, 3.418, 21.07], [-0.056, 6.981, 24.654], [8.003, 3.479, 24.707], [3.896, 8.727, 24.284], [6.56, 6.978, 23.185], [1.302, 5.338, 19.06], [-0.104, 5.234, 22.696], [7.486, 7.104, 19.286], [7.671, 1.728, 22.897], [0.999, 1.599, 19.09], [9.048, -0.046, 20.786], [4.957, 5.282, 20.583], [1.311, 3.478, 23.179], [4.911, 8.815, 20.554], [8.002, 6.977, 24.71], [5.192, -0.02, 24.658], [7.672, 5.229, 22.896], [0.589, 6.085, 14.442], [4.916, 1.778, 20.527], [7.674, 8.728, 22.897], [5.192, 3.48, 24.659], [3.895, 5.228, 24.285], [8.878, 8.713, 18.99], [0.989, 3.475, 21.076], [3.896, 1.727, 24.286], [2.402, 7.044, 19.397], [3.738, 6.984, 20.879], [-0.103, 8.732, 22.696], [5.145, 5.233, 22.702], [3.974, 5.84, 18.675], [-0.057, 3.48, 24.652], [2.751, 3.479, 24.707], [3.923, 3.556, 20.454], [6.329, 8.798, 19.079], [10.209, 1.782, 20.588], [6.264, 7.053, 21.009], [6.56, -0.023, 23.186], [6.302, 0.003, 21.004], [9.03, 6.844, 20.623], [2.268, 0.812, 12.546], [2.751, -0.022, 24.708], [2.211, -0.054, 19.292], [-0.104, 1.733, 22.694], [2.424, 8.728, 22.893], [1.064, -0.121, 21.009], [9.147, 5.228, 24.281], [6.56, 3.479, 23.185], [5.145, 1.734, 22.701], [10.146, 8.987, 17.253], [5.32, 10.147, 15.517], [2.75, 6.978, 24.706], [7.627, 3.439, 19.463], [2.423, 5.228, 22.895], [9.458, 8.03, 13.957], [6.163, 3.512, 16.324], [4.519, 0.854, 16.946], [8.422, -0.232, 17.301], [9.018, 3.578, 20.854], [10.472, 2.436, 14.525], [8.799, 1.803, 19.076], [9.13, 4.956, 18.682], [2.828, 9.54, 11.862], [4.913, 4.783, 17.248], [9.535, 4.545, 14.169], [6.448, 5.524, 12.383], [9.295, 4.546, 16.187], [6.516, 5.196, 19.241], [7.842, 0.935, 15.816], [3.048, 2.1, 15.37], [0.935, 1.352, 16.043], [6.317, 1.763, 19.038], [10.134, 0.928, 13.261], [2.271, 3.449, 18.791], [4.005, 8.657, 15.534], [0.949, 8.624, 19.05], [1.342, 10.221, 17.248], [5.988, 8.837, 12.871]]}, "run_times": ["melt and quench of 2 cells with the learned potential PET-MAD, 64 runs (168 atoms): 2,185 to 7,542 s each on 4 vCPUs (AMD EPYC, Intel Xeon).", "r²SCAN relaxation, 117 runs (168 atoms): 182 to 1,627 s each on 16 vCPUs (AMD EPYC, Intel Xeon).", "HSE06 single point, 3 runs (168 atoms): 560 to 1,955 s each on 16 vCPUs (AMD EPYC, Intel Xeon)."]}